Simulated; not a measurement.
{"formula": "EuOsIrSi2", "space_group": "I-4m2", "property": "magnetic ground state among collinear orders", "method": {"name": "r²SCAN", "program": "dft", "known_error": "On compounds whose moments are Eu's in our tests, it told rightly whether a magnet has a net moment or is an antiferromagnet in 40 of 65, gave a net moment to 25 of the 51 antiferromagnets, and gave moments to all 6 that have no magnetic order. Its competing phases and elements may have used any of our builds. Put on one zero, their energies agreed within 0.13 meV per atom in nine of ten, but about one magnetic run in fifty ended in another state."}, "notes": ["The moments are spins alone, and a site's is that within a sphere whose radius is about 0.4 of its atom's shortest bond.", "The values with spin–orbit coupling rest on a further run, with no atom moved and the spins started along c. All the others leave it out.", "The polarisation is averaged over about 0.1 eV.", "Eu's filled 4f levels lie too high, and can add states of one spin at the Fermi level, so the polarisation may be far too large.", "r²SCAN puts Eu's filled 4f levels too high, which narrows the gap of a compound of divalent Eu or closes it, and its volume can be 5% too small. It also binds trivalent Eu too weakly, by about 0.6 eV for each Eu atom beyond its usual error, in our test against measurement.", "r²SCAN can choose the wrong magnetic order in a metal."], "caution": "Some of these results are doubtful; see the notes after them.", "structure": {"cell": {"a": 4.158, "c": 9.99}, "sites": [["Eu", "2a", 0, 0, 0], ["Os", "2c", 0, 0.5, 0.25], ["Ir", "2d", 0, 0.5, 0.75], ["Si", "4e", 0, 0, 0.3677]], "relaxed_in": "r²SCAN", "starting_structure": "a guess, made by putting other elements into another crystal's structure, and relaxing or resizing it with learned potentials"}, "values": {"magnetic_order": "ferromagnetic", "kind_of_order_is_decided_in_this_method": true, "net_moment_μB_per_formula_unit": 6.82, "magnetisation_T": 0.92, "site_moments_μB": {"Eu": 6.67, "Os": -0.04}, "spin_polarisation_at_fermi_level_percent": 39, "with_spin_orbit": {"sizes_of_spin_moments_μB": {"Eu": 6.63}, "net_spin_moment_μB_per_formula_unit": 6.75}, "without_it_on_the_same_k_points": {"sizes_of_spin_moments_μB": {"Eu": 6.67}, "net_spin_moment_μB_per_formula_unit": 6.78}, "list_of_orders": [{"order": "parallel spins", "energy_meV_per_magnetic_atom": 0}, {"order": "spins opposed in half of the Eu–Eu pairs at 4.16 Å, half at 5.80 Å and all at 5.88 Å", "energy_meV_per_magnetic_atom": 6.2}, {"order": "spins opposed in all of the Eu–Eu pairs at 4.16 Å, half at 5.80 Å and none at 5.88 Å", "energy_meV_per_magnetic_atom": 8.4}, {"order": "spins opposed in half of the Eu–Eu pairs at 4.16 Å, half at 5.80 Å and half at 5.88 Å", "energy_meV_per_magnetic_atom": 10.7}]}, "ground_state": {"method": "r²SCAN", "program": "dft", "energy_above_hull_meV_per_atom": 0}, "notes_on_the_results": {"notes": ["By their coarse meshes of k-points, the list's energies can be several meV off.", "This is the lowest state found from five collinear starts. The list's distances and energies, per Eu, are from rougher runs with fewer k-points, on the structure relaxed from parallel spins. With the full k-points, and relaxed only where that promised a gain, the best other state lies 5.0 meV per Eu higher. The list leaves out further states, from +24 up."]}}